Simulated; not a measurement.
{"formula": "Er(OH)3", "space_group": "P6_3/m", "property": "lattice thermal conductivity", "of": {"temperature_K": 300}, "method": {"name": "the phonons' Boltzmann equation with three-phonon, four-phonon and isotope scattering, and wave-like tunnelling between branches, on forces from r²SCAN", "program": "Our DFT code, phono3py 4.13 and FourPhonon 1.3, with our own scripts for the force constants", "known_error": "In our tests near 300 K, some in PBEsol, crystals that were too anharmonic for this method or had imaginary modes came out at 0.3 to 4 times the measured value."}, "notes": ["Wavevectors q are in the reciprocal axes of the conventional cell.", "Our tests of these vibrations against measurement had no crystal with a partly filled 4f shell in the core.", "The remaining notes are on the crystal's structure and ground state.", "Er is calculated as trivalent, with its 4f electrons held in the core, so their moment and levels are left out. Its PAW file is pslibrary's, regenerated with an added f projector that was set by agreement with VASP.", "The gap in r²SCAN is usually too narrow, but the 4f levels that are left out, above all Pr's and Tb's, can really lie inside a wide gap, and make the real one narrower still."], "caution": "Some of these results are doubtful; see the notes after them.", "structure": {"cell": {"a": 6.216, "c": 3.474}, "sites": [["Er", "2c", "1/3", "2/3", 0.25], ["O", "6h", 0.3968, 0.0848, 0.25], ["H", "6h", 0.277, 0.1397, 0.25]], "relaxed_in": "r²SCAN", "starting_structure": "a measured one from the Crystallography Open Database"}, "values": {"conductivity_W_per_m_K": null}, "ground_state": {"method": "r²SCAN", "program": "our DFT code", "energy_above_hull_meV_per_atom": 0, "magnetic_order_without_4f_moments": "none"}, "notes_on_the_results": {"notes": ["The conductivity isn't settled, since the calculation gives its phonons a mean width of 63.3% of their frequencies, counting none as over 100%, which is too wide for the method, whose limit is 8%. That width may be the method's error, since the crystal has stiff bonds, with phonons up to 3799 cm⁻¹, and where such bonds swing, as in a molecular ion, this method can overstate four-phonon scattering. Without four-phonon scattering, whose calculated rates are unsure once they are so high, the mean width would be 5.4%. The fitted force constants give no imaginary phonon.", "The solution itself came to 1.47 W/(m K), as a mean over directions. That and the figures below may be far off, and count as no values. In our tests, crystals that were too anharmonic mostly came out at 0.4 to 0.9 times their measured conductivities, but CuI at 4 times. The force constants were fitted to the forces in 86 randomly displaced supercells, with Born charges found by perturbation theory in our DFT code with r²SCAN.", "By direction, the solution came to 1.67 W/(m K) in the plane of a and b, and 1.06 along c.", "The heat capacity is 3.09 MJ/(m³ K). In displacements as large as classical thermal motion's, the cubic forces are 18% of the harmonic ones. The strongest bonds set that figure, which says little of a loosely held atom. Over all the modes, most of which carry little heat, the phonons' widths are on average 63.3% of their frequencies, and would be 5.4% without four-phonon scattering. Four-phonon collisions make 61% of the scattering of those that carry the heat.", "Half of the heat is carried by phonons below 59 cm⁻¹, and nine tenths below 163, in a spectrum that reaches 3799 and whose widest gap runs from 850 to 3783. Half is carried by free paths of over 5.7 nm, in modes that hold 0.40% of the heat capacity. Half is carried by phonons that are faster than 2.6 km/s, and half by those that live longer than 2.2 ps. These medians follow whichever modes still carry the heat, so more scattering can raise them.", "By frequency, in steps of 50 cm⁻¹ from zero, the shares of the heat are 43, 32, 13, 4, 2 and 2%, with 5% above 300. By branch, counted from the lowest at each wavevector, the first 6 carry 19, 10, 46, 3, 9 and 4%, and the other 36 together 8%.", "These are the 8 modes with the largest shares of the heat on this mesh of 539 wavevectors, each with its number of equivalent wavevectors, its frequency, speed and lifetime, and their joint share: branch 3 at q = (1/7, 0, 0), ×6, 38 cm⁻¹, 4.1 km/s, 8.2 ps, 21.2%; branch 3 at q = (1/7, 1/7, 0), ×6, 62 cm⁻¹, 3.1 km/s, 4.9 ps, 5.5%; branch 3 at q = (0, 0, 1/11), ×2, 49 cm⁻¹, 5.5 km/s, 3.0 ps, 4.9%; branch 1 at q = (1/7, 1/7, 0), ×6, 37 cm⁻¹, 2.4 km/s, 6.9 ps, 4.8%; branch 1 at q = (1/7, 0, 0), ×6, 21 cm⁻¹, 2.2 km/s, 5.5 ps, 4.2%; branch 3 at q = (1/7, 0, 1/11), ×12, 59 cm⁻¹, 4.6 km/s, 0.70 ps, 3.9%; branch 3 at q = (2/7, 0, 0), ×6, 71 cm⁻¹, 3.0 km/s, 3.2 ps, 3.2%; branch 1 at q = (2/7, 0, 0), ×6, 38 cm⁻¹, 1.7 km/s, 7.0 ps, 2.2%. The modes nearest Γ also stand for the longer waves that the mesh misses, so their shares, and those of the lowest frequencies, depend on the mesh. The four-phonon rates are sampled at random, so the lifetime and share of a mode that is scattered mostly that way can be far off.", "It would be 165% higher without four-phonon scattering, the same with one isotope of each element, and the same by relaxation times, which treat every collision as resisting the flow. The rise without four-phonon scattering is more than those collisions' share suggests, partly since it rests on modes with little other scattering, which are sampled coarsely. Tunnelling between modes gives 68% of it, or 1.0 W/(m K), which is left out of the shares of the heat above. Our own correction for the longest sound waves, which phono3py's mesh samples poorly, gives 5% of the conductivity. In grains of 100 nm, whose walls scatter every phonon, it is 1.41 W/(m K), or 96% as much. Of the heat in those grains, tunnelling aside, half is carried below 61 cm⁻¹ and nine tenths below 179, and the lowest three branches carry 73%. With the bulk crystal's tunnelling, the conductivity within such a grain is 1.60 W/(m K) along a, 1.60 along b and 1.05 along c. Tunnelling isn't calculated again for the mean values without four-phonon scattering, with one isotope of each element and in grains, but is held at 1.0 W/(m K).", "By the fitted force constants, the lowest optical mode at Γ is 115 cm⁻¹, moving the atoms mostly along c, with 98% of its kinetic energy on Er; and the lowest mode of the waves that double the cell, at M, is 50 cm⁻¹, moving the atoms mostly perpendicular to c, with 79% of its kinetic energy on Er and 20% on O.", "At 300 K its phonons are strongly damped. Heat then also shifts their frequencies, which is left out, and can change the value by a third or more. The widths and the four-phonon share may be too high, and the conductivity too low, since the crystal has stiff bonds, with phonons up to 3799 cm⁻¹, and where such bonds swing, as in a molecular ion, this method can overstate four-phonon scattering. The 4f levels of Er, which scatter phonons and hold heat in a real crystal, are left out. Hydrogen's zero-point motion is large, and its effect on the force constants is left out. In our test, r²SCAN gave LiH 1.5 times its measured conductivity, and NaH 3 times a pressed pellet's.", "A separate calculation of its harmonic spectrum, by frozen waves, found no imaginary mode at its own wavevectors.", "The remaining notes are on the crystal's structure and ground state.", "Learned potentials relaxed some other structures of this formula and put them higher, and DFT didn't calculate them, so one may still be lower."]}, "run_times": {"this_property": ["Drawing of randomly displaced supercells: 3 s on 4 vCPUs (AMD EPYC).", "Our DFT code, r²SCAN single point, 52 runs: from 8 s (56 atoms, 4 k-points) to 18 s (42 atoms, 18 k-points) on 4 vCPUs (AMD EPYC), summing to 12 min.", "Our DFT code, r²SCAN single point, 38 runs (70 atoms): from 7 s to 12 s (both of those: 2×2×2 k-mesh) on 16 vCPUs (AMD EPYC), summing to 5.9 min.", "Our DFT code, r²SCAN DFPT permittivity and Born charges with their ground state (14 atoms, 112 k-points): 39 s on 16 vCPUs (AMD EPYC).", "phono3py and FourPhonon, phonon Boltzmann transport with three-phonon scattering and randomly sampled four-phonon processes, after a fit of force constants to given forces (14 atoms, 539 three-phonon q-points): 2.8 min on 16 vCPUs (Intel Xeon).", "Together these used 3.3 vCPU-hours."]}}